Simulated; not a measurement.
{"film": "amorphous In–Ga oxide (In:Ga = 3:1)", "defect": "one added H", "series": "Added H atoms in amorphous In–Ga oxide (In:Ga = 3:1), from site to site", "method": "Plane-wave PAW DFT in our DFT code, at the one k-point (¼, ¼, ¼) and at the film's own fixed lattice. r²SCAN found the structures, with the middle of a smooth cutoff at 330 eV in the searches and then at 540 eV. HSE06, DD-PBE0 and HISS are single points at those structures, at 510 eV. DD-PBE0 has 1/ε∞ = 0.255 of exact exchange, by the film's calculated ε∞, and HISS is a double range-separated hybrid. An even number of electrons was relaxed without spin, and then tested for a lower magnetic state in r²SCAN, but in the hybrids only at saddles with a narrow gap. \"HSE06, relaxed\" is no single point, but has each structure converged again in HSE06. At each charge DFT relaxed starting structures about the site, and for a full shell that stayed there a learned potential proposed more. The lowest form at the site was taken, which needn't be the lowest in the cell. Where hops were searched, it then settled, step by step, into any lower minimum that it reaches with its electrons kept, either over less than 0.2 eV or, if that minimum is no hop away, by a way no higher than its lowest hop. Values are for the settled form unless they say otherwise. H was searched throughout one sphere, of radius 3.5 Å about an O, so its forms lie at different places. At +1 it's a hydroxyl. At −1 it was searched as H⁻ on metal, and separately as a hydroxyl beside two electrons that metals trap within 4.2 Å of the H, and a level takes the lower of those in each method unless it says otherwise. That second search mostly began by drawing two metals together as the O between them made way. It had no learned potential, hops or settling, so how fast its form arises is unknown, and charge 0 wasn't started from it. A hop moves an O or H by over 1.5 Å to another site, or changes what an H is bonded to. It keeps any trapped electrons at every minimum and saddle on its way, and in r²SCAN has a barrier back of at least 0.15 eV. Its barrier is r²SCAN's highest saddle over the start, with no zero-point energy or correction for images. Where it has several, those within 0.1 eV of that one were tested too, and some lower ones, as where its prefactor is large. Its rate adds the waiting time over any of them that lengthens the wait by a quarter or more in some method. An untested one may still be the slowest. A rate is along that one way, and counts no time in any minimum but the start. A hop's end may fall further. A single hop may be undone, so these aren't the activation energies of diffusion. Climbing-image nudged elastic bands (NEBs) ran towards the likeliest neighbouring minima. A saddle was sought at each hump, and any that converged was relaxed down both sides, until saddles, or NEBs with no hump, joined the two ends, or a few rounds had run. The lowest hops found are given, with each sort of end in turn. Rates are from harmonic transition-state theory with quantum modes and no thermal expansion, times Skodje and Truhlar's tunnelling factor for a parabolic barrier. A prefactor is one saddle's rate divided by exp(−barrier/kT), so it includes the zero-point energy, which the barrier leaves out. Every method's rate has r²SCAN's prefactor, in which any other mode within 15 cm⁻¹ of zero counts as 15. The modes are the whole cell's, at the lower cutoff. Structures and charges are r²SCAN's. In, Ga and Zn count as bonded to O within 2.65, 2.35 and 2.5 Å, and to H within 2.45, 2.2 and 2.25. A bond to O is broken or made if it passes that by 0.15 Å on both sides. Coordinates are in Å from the O, the vacant site, the H or the middle of two H.", "film's_making": "The film is modelled by 8 cubic, periodic and stoichiometric cells of 180 atoms, with no surface and no hydrogen of their own. A learned potential cooled each from a melt, at 10 K/ps from 1,900 to 700 K, at no pressure. r²SCAN relaxed the cells to zero pressure, though a cube keeps a shear stress of about 1 GPa, and aged them: it put a vacancy (neutral, and +2) or a proton at each O, or a hydride beside each metal atom, relaxed, undid that and relaxed again, and kept any form that was over 0.04 eV lower with no O–O or metal–metal bond. A wider search can still find lower ones. A sputtered or ALD film isn't made so, and its structure may differ.", "known_errors": "At 34 sites r²SCAN's search was repeated with twice the effort and another seed. Of their 50 lowest barriers, 37 stayed within 0.05 eV. The rest moved by a median of 24%, and three several-fold, mostly as the defect began in another form. At the full cutoff and with opposite finite differences, 12 hops' r²SCAN prefactors moved by 0.08 of a decade (root mean square; 20%), but the harmonic approximation itself wasn't tested. Converged again in cells eight times as large, in r²SCAN at the lower cutoff, 61 barriers moved by 0.10 eV (root mean square; 12% of their mean), and most where the defect rearranges the film widely. Nine more had saddles whose filled level lay over r²SCAN's conduction edge or within 0.3 eV of it, and at least four of those ionised. Even with their electrons kept at the defect, the nine fell by 25% on average (17% in HSE06 at those structures), and two by over 75%. At the same structures, 31 r²SCAN barriers differed in VASP by 0.05 eV (root mean square; 6%). Against the RPA at the same structures, 36 barriers of defects with H were on average 12% lower in r²SCAN, and 7 to 8% in HSE06 and DD-PBE0, while HISS's scattered by 12%. For 24 of bare vacancies, the root mean square difference was 5% in HSE06 and DD-PBE0, 10% in r²SCAN and 14% in HISS. ", "lab_check": "We found no measurement of single hops in a film, or of H⁻'s, so only H⁺'s long-range diffusion was tested. For H⁺ in crystalline In₂O₃, HSE06's diffusivity at 450 °C was 6 times the measured one, within our bar of 30 times, but its activation energy was 44% (0.21 eV) too high, which misses our bar of 25%. In amorphous InGaZnO₄, HSE06's diffusivity (a geometric mean of eight cells) was off from four measured ones by a factor of 12 (from the logarithms' root mean square), within the bar of 30, being about 12 times too low at 100 °C and 19 times too high at 400. Its activation energy was 54% (0.44 eV) over the slope through those four, which misses the bar of 25%, and the other methods' were 46 to 68% over. The search was widened after the first comparison, in which HSE06 had a factor of 14 and 61%. The four are from one study, by way of a later paper's figure, of films rich in H whose ratio we took to be 1:1:1, and don't lie on one line: deuterium's slope up to 200 °C is 0.89 eV, and H's from 300 °C is 1.29. In crystalline ZnO, where we set no bar as measured slopes disagree, HSE06's diffusivity at 300 °C was about 85 times two measured ones, which traps may lower. Models of films' anneals and transistors' drift that were built on like calculations have missed their tests against measurements.", "cell": {"atoms": "In54 Ga18 O108", "side_Å": 13.26, "film's_density_g/cm³": 6.51}, "site": "cell 7, site 162, an O that was chosen at random, apart from its cell's others", "charges": [{"charge": "+1", "start": {"hydrogen_is": "a hydroxyl", "hydrogen": [{"nearest_O_Å": 0.979, "next_O_Å": 1.89, "between_those_O_Å": 2.81, "nearest_O's_metals": "Ga at 2.00 Å (6 O), In at 2.14 Å (6 O)", "Bader_charge_e": 0.6}]}, "search": "20 relaxations at neighbouring places, 41 NEBs and 53 saddles, after pooling with another search in this cell", "hops": [{"hop": "the proton moves to another O", "saddles_on_the_way": 1, "H_moves_Å": [1.63], "film's_change": {"furthest_move": "O by 0.68 Å", "move_over_0.5_Å": "3 O", "bonds_broken": "1 In–O and 1 Ga–O", "bonds_made": "2 In–O and 1 Ga–O"}, "saddle": {"its_unstable_mode_moves_most": "H", "hydrogen": [{"nearest_O_Å": 1.13, "next_O_Å": 1.35, "between_those_O_Å": 2.48, "nearest_O's_metals": "Ga at 1.88 Å (4 O), Ga at 2.08 Å (5 O), In at 2.50 Å (5 O)", "Bader_charge_e": 0.62}], "atoms_within_3.5_Å_of_the_moving_H_xyz": "H 0.00 0.00 0.00; O 0.80 -0.68 -0.42; O -0.88 0.95 0.38; Ga 2.22 0.55 -0.62; In -0.50 2.11 -1.26; Ga -2.39 0.01 0.96; O -1.41 -1.52 1.54; O 1.26 0.46 2.40; O 1.61 2.22 -0.28; In -0.61 -2.70 0.00; Ga 0.75 -1.01 -2.47; O -0.59 0.28 -2.90; O -0.61 -2.31 -2.04; O -3.03 -0.77 -0.69; In -0.38 -0.56 3.19; O 2.35 0.22 -2.41", "imaginary_wavenumber_cm⁻¹": 350}, "end": {"hydrogen_is": "a hydroxyl", "hydrogen": [{"nearest_O_Å": 1.017, "next_O_Å": 1.6, "between_those_O_Å": 2.6, "nearest_O's_metals": "Ga at 1.88 Å (4 O), Ga at 2.05 Å (5 O), In at 2.38 Å (6 O)", "Bader_charge_e": 0.64}]}, "end_over_the_start_eV": {"r²SCAN": 0.22, "HSE06": 0.19, "DD-PBE0": 0.19, "HISS": 0.15, "HSE06, relaxed": 0.18}, "barrier_eV": {"r²SCAN": 0.5, "HSE06": 0.51, "DD-PBE0": 0.51, "HISS": 0.57, "HSE06, relaxed": 0.5}, "barrier's_range_across_methods": {"eV": 0.07, "percent_of_their_mean": 14}, "repeats": [{"method": "r²SCAN in VASP 6.6.1, with its usual PAW potentials (In_d, Ga_d, Zn, O and H), at 600 eV and at the same k-point and structures. Where a filled level lies within 0.5 eV of the conduction edge, the lower of a singlet and a triplet is taken. A charged cell's PBEsol start warns of BRMIX, as it begins from neutral atoms.", "barrier_eV": 0.49}], "zero-point_change_eV": -0.1, "rates": {"100 °C": {"prefactor_THz": 150.0, "log10_of_the_rate_per_second": {"r²SCAN": 7.5, "HSE06": 7.3, "DD-PBE0": 7.3, "HISS": 6.5, "HSE06, relaxed": 7.4}, "range_in_decades": 1.0, "H's_rate_over_D's": 2.8}, "250 °C": {"prefactor_THz": 59.0, "log10_of_the_rate_per_second": {"r²SCAN": 9.0, "HSE06": 8.9, "DD-PBE0": 8.8, "HISS": 8.3, "HSE06, relaxed": 8.9}, "range_in_decades": 0.7, "H's_rate_over_D's": 2.1}, "400 °C": {"prefactor_THz": 36.0, "log10_of_the_rate_per_second": {"r²SCAN": 9.8, "HSE06": 9.8, "DD-PBE0": 9.7, "HISS": 9.3, "HSE06, relaxed": 9.8}, "range_in_decades": 0.5, "H's_rate_over_D's": 1.8}}}, {"hop": "the proton moves to another O", "saddles_on_the_way": 2, "H_moves_Å": [2.36], "film's_change": {"furthest_move": "In by 1.22 Å", "move_over_0.5_Å": "1 In and 3 O", "bonds_broken": "2 In–O", "bonds_made": "3 In–O and 1 Ga–O"}, "saddle": {"its_unstable_mode_moves_most": "H", "hydrogen": [{"nearest_O_Å": 1.158, "next_O_Å": 1.32, "between_those_O_Å": 2.47, "nearest_O's_metals": "Ga at 1.82 Å (4 O), In at 2.14 Å (6 O)", "Bader_charge_e": 0.62}], "atoms_within_3.5_Å_of_the_moving_H_xyz": "H 0.00 0.00 0.00; O 1.09 0.04 -0.39; O -1.24 -0.28 0.37; O 0.08 1.56 1.55; Ga 1.54 -1.66 -0.84; Ga 1.04 0.16 2.26; In -1.69 -1.20 -1.40; Ga -1.78 1.37 1.23; O 0.76 -1.61 2.17; O 0.00 -2.71 -0.89; In 2.67 1.48 -0.19; O 1.26 2.78 -1.20; O 2.81 0.54 1.93", "imaginary_wavenumber_cm⁻¹": 756}, "end": {"hydrogen_is": "a hydroxyl", "hydrogen": [{"nearest_O_Å": 0.993, "next_O_Å": 1.68, "between_those_O_Å": 2.63, "nearest_O's_metals": "Ga at 1.86 Å (4 O), In at 2.17 Å (6 O)", "Bader_charge_e": 0.63}]}, "end_over_the_start_eV": {"r²SCAN": 0.0, "HSE06": -0.08, "DD-PBE0": -0.08, "HISS": -0.18, "HSE06, relaxed": -0.06}, "barrier_eV": {"r²SCAN": 0.8, "HSE06": 0.74, "DD-PBE0": 0.75, "HISS": 0.74, "HSE06, relaxed": 0.76}, "barrier's_range_across_methods": {"eV": 0.05, "percent_of_their_mean": 7}, "zero-point_change_eV": -0.11, "rates": {"100 °C": {"prefactor_THz": 54.0, "log10_of_the_rate_per_second": {"r²SCAN": 3.0, "HSE06": 3.7, "DD-PBE0": 3.6, "HISS": 3.7, "HSE06, relaxed": 3.5}, "range_in_decades": 0.7, "H's_rate_over_D's": 4.3}, "250 °C": {"prefactor_THz": 17.0, "log10_of_the_rate_per_second": {"r²SCAN": 5.6, "HSE06": 6.1, "DD-PBE0": 6.0, "HISS": 6.1, "HSE06, relaxed": 5.9}, "range_in_decades": 0.5, "H's_rate_over_D's": 2.8}, "400 °C": {"prefactor_THz": 9.6, "log10_of_the_rate_per_second": {"r²SCAN": 7.0, "HSE06": 7.4, "DD-PBE0": 7.4, "HISS": 7.4, "HSE06, relaxed": 7.3}, "range_in_decades": 0.4, "H's_rate_over_D's": 2.2}}}, {"hop": "the proton moves to another O", "saddles_on_the_way": 1, "H_moves_Å": [3.48], "film's_change": {"furthest_move": "O by 0.54 Å", "move_over_0.5_Å": "1 O", "bonds_made": "1 In–O and 1 Ga–O"}, "saddle": {"its_unstable_mode_moves_most": "H", "hydrogen": [{"nearest_O_Å": 1.207, "next_O_Å": 1.22, "between_those_O_Å": 2.38, "nearest_O's_metals": "Ga at 1.98 Å (6 O), In at 2.07 Å (5 O), In at 2.55 Å (6 O)", "Bader_charge_e": 0.6}], "atoms_within_3.5_Å_of_the_moving_H_xyz": "H 0.00 0.00 0.00; O 0.56 0.81 0.69; O -0.76 -0.92 -0.25; Ga -0.49 -0.32 1.93; In 1.80 1.70 -0.70; O -1.90 1.04 1.51; In -1.35 2.30 -0.11; In -0.17 -1.64 -2.16; O -0.03 2.18 -1.68; O 0.79 -1.69 2.15; O 1.69 0.05 -2.30; In -2.85 -0.53 0.20; In 1.68 -2.73 0.56; O -2.19 -1.50 2.06; O 3.18 -1.15 0.02; O -2.98 1.15 -1.11; O 1.58 -2.60 -1.53", "imaginary_wavenumber_cm⁻¹": 808}, "end": {"hydrogen_is": "a hydroxyl", "hydrogen": [{"nearest_O_Å": 0.991, "next_O_Å": 1.83, "between_those_O_Å": 2.81, "nearest_O's_metals": "Ga at 2.22 Å (5 O), In at 2.29 Å (6 O), In at 2.30 Å (6 O)", "Bader_charge_e": 0.59}]}, "end_over_the_start_eV": {"r²SCAN": 0.08, "HSE06": 0.06, "DD-PBE0": 0.06, "HISS": 0.06, "HSE06, relaxed": 0.07}, "barrier_eV": {"r²SCAN": 0.94, "HSE06": 0.86, "DD-PBE0": 0.87, "HISS": 0.84, "HSE06, relaxed": 0.87}, "barrier's_range_across_methods": {"eV": 0.1, "percent_of_their_mean": 12}, "zero-point_change_eV": -0.1, "rates": {"100 °C": {"prefactor_THz": 140.0, "log10_of_the_rate_per_second": {"r²SCAN": 1.4, "HSE06": 2.5, "DD-PBE0": 2.4, "HISS": 2.8, "HSE06, relaxed": 2.4}, "range_in_decades": 1.4, "H's_rate_over_D's": 4.4}, "250 °C": {"prefactor_THz": 49.0, "log10_of_the_rate_per_second": {"r²SCAN": 4.6, "HSE06": 5.4, "DD-PBE0": 5.3, "HISS": 5.6, "HSE06, relaxed": 5.3}, "range_in_decades": 1.0, "H's_rate_over_D's": 2.9}, "400 °C": {"prefactor_THz": 28.0, "log10_of_the_rate_per_second": {"r²SCAN": 6.4, "HSE06": 7.0, "DD-PBE0": 6.9, "HISS": 7.2, "HSE06, relaxed": 6.9}, "range_in_decades": 0.8, "H's_rate_over_D's": 2.3}}}]}, {"charge": "−1", "start": {"hydrogen_is": "H on metal", "hydrogen": [{"nearest_O_Å": 2.318, "its_metals": "In at 1.84 Å (5 O), In at 2.31 Å (6 O)", "Bader_charge_e": -0.43}]}, "search": "22 relaxations at neighbouring places, 14 NEBs and 21 saddles", "ionising": "It can give electrons to the conduction band, as it becomes a hydroxyl. In r²SCAN the lowest such way found has its top 0.39 eV over the start. That is only an upper bound, and has no rate, since the band lies well over its true edge at this k-point.", "hops": [{"hop": "H moves among the metals", "saddles_on_the_way": 1, "H_moves_Å": [2.86], "film's_change": {"furthest_move": "O by 1.17 Å", "move_over_0.5_Å": "4 O", "bonds_broken": "1 In–O and 1 Ga–O", "bonds_made": "2 In–O"}, "saddle": {"its_unstable_mode_moves_most": "H", "hydrogen": [{"nearest_O_Å": 2.203, "its_metals": "Ga at 1.69 Å (4 O), In at 2.13 Å (5 O), In at 2.28 Å (6 O)", "Bader_charge_e": -0.48}], "atoms_within_3.5_Å_of_the_moving_H_xyz": "H 0.00 0.00 0.00; Ga 0.67 0.55 -1.45; In -1.05 -1.83 -0.29; O -1.37 -0.43 1.67; O 0.44 -1.31 -1.81; In 0.46 0.50 2.18; O 0.79 2.25 1.08; O -0.41 2.05 -1.59; O 2.42 1.01 -1.00; O 1.46 -1.39 2.10; O -2.18 0.02 -2.54; Ga -2.22 1.86 -1.90", "imaginary_wavenumber_cm⁻¹": 123}, "end": {"hydrogen_is": "H on metal", "hydrogen": [{"nearest_O_Å": 2.361, "its_metals": "Ga at 1.81 Å (4 O), In at 1.86 Å (5 O)", "Bader_charge_e": -0.48}]}, "end_over_the_start_eV": {"r²SCAN": -0.06, "HSE06": 0.05, "DD-PBE0": 0.06, "HISS": 0.14, "HSE06, relaxed": 0.06}, "barrier_eV": {"r²SCAN": 0.29, "HSE06": 0.4, "DD-PBE0": 0.41, "HISS": 0.51, "HSE06, relaxed": 0.41}, "barrier's_range_across_methods": {"eV": 0.21, "percent_of_their_mean": 53}, "repeats": [{"method": "r²SCAN in VASP 6.6.1, with its usual PAW potentials (In_d, Ga_d, Zn, O and H), at 600 eV and at the same k-point and structures. Where a filled level lies within 0.5 eV of the conduction edge, the lower of a singlet and a triplet is taken. A charged cell's PBEsol start warns of BRMIX, as it begins from neutral atoms.", "barrier_eV": 0.24}], "zero-point_change_eV": -0.04, "rates": {"100 °C": {"prefactor_THz": 32.0, "log10_of_the_rate_per_second": {"HSE06": 8.1, "DD-PBE0": 8.0, "HISS": 6.7, "HSE06, relaxed": 8.0}, "range_in_decades": 1.4, "H's_rate_over_D's": 1.0}, "250 °C": {"prefactor_THz": 29.0, "log10_of_the_rate_per_second": {"HSE06": 9.6, "DD-PBE0": 9.5, "HISS": 8.6, "HSE06, relaxed": 9.6}, "range_in_decades": 1.0, "H's_rate_over_D's": 1.0}, "400 °C": {"prefactor_THz": 28.0, "log10_of_the_rate_per_second": {"HSE06": 10.4, "DD-PBE0": 10.4, "HISS": 9.7, "HSE06, relaxed": 10.4}, "range_in_decades": 0.8, "H's_rate_over_D's": 1.0}}}, {"hop": "H moves among the metals", "saddles_on_the_way": 2, "H_moves_Å": [3.59], "film's_change": {"furthest_move": "O by 1.79 Å", "move_over_0.5_Å": "3 O and 1 In", "bonds_broken": "4 In–O", "bonds_made": "5 In–O"}, "saddle": {"its_unstable_mode_moves_most": "H", "hydrogen": [{"nearest_O_Å": 2.3, "its_metals": "In at 1.83 Å (6 O)", "Bader_charge_e": -0.4}], "atoms_within_3.5_Å_of_the_moving_H_xyz": "H 0.00 0.00 0.00; In -1.55 -0.75 0.61; O 2.28 0.25 -0.10; O 0.25 -2.18 0.99; O -2.11 0.51 -1.21; O -1.65 1.21 1.58; O 1.00 0.75 -2.37; Ga -0.80 0.42 -2.53; In 1.97 -1.06 1.56; In 1.45 2.21 -0.90; Ga 2.15 -0.64 -2.01; O -0.47 2.79 -1.44; In -2.02 2.54 -0.09; O 1.44 0.37 2.95; O -2.10 -2.42 -0.83; In -0.43 1.34 3.16; O 1.88 -2.41 -1.67", "imaginary_wavenumber_cm⁻¹": 146}, "end": {"hydrogen_is": "H on metal", "hydrogen": [{"nearest_O_Å": 2.452, "its_metals": "In at 1.75 Å (5 O), In at 1.89 Å (5 O)", "Bader_charge_e": -0.43}]}, "end_over_the_start_eV": {"r²SCAN": -1.37, "HSE06": -1.39, "DD-PBE0": -1.39, "HISS": -1.55, "HSE06, relaxed": -1.37}, "barrier_eV": {"r²SCAN": 0.47, "HSE06": 0.59, "DD-PBE0": 0.59, "HISS": 0.72, "HSE06, relaxed": 0.57}, "barrier's_range_across_methods": {"eV": 0.25, "percent_of_their_mean": 43}, "zero-point_change_eV": -0.05, "rates": {"100 °C": {"prefactor_THz": 140.0, "log10_of_the_rate_per_second": {"HSE06": 6.2, "DD-PBE0": 6.2, "HISS": 4.4, "HSE06, relaxed": 6.4}, "range_in_decades": 2.0, "H's_rate_over_D's": 1.2}, "250 °C": {"prefactor_THz": 120.0, "log10_of_the_rate_per_second": {"HSE06": 8.4, "DD-PBE0": 8.4, "HISS": 7.1, "HSE06, relaxed": 8.5}, "range_in_decades": 1.4, "H's_rate_over_D's": 1.1}, "400 °C": {"prefactor_THz": 110.0, "log10_of_the_rate_per_second": {"HSE06": 9.6, "DD-PBE0": 9.6, "HISS": 8.6, "HSE06, relaxed": 9.7}, "range_in_decades": 1.1, "H's_rate_over_D's": 1.1}}, "notes": ["At the saddle, in r²SCAN, the highest filled level lies over the conduction edge or within 0.3 eV of it, so in a larger cell the band may take its electrons."]}], "notes": ["At the start, in r²SCAN, the highest filled level lies over the conduction edge or within 0.3 eV of it, so in a larger cell the band may take its electrons."]}], "note_on_the_runs": "A run of rough relaxations has up to four, with the time of all and the steps of the longest.", "run_times": ["rough r²SCAN relaxations of a search, in our DFT code, 11 runs (181 atoms): 146 to 529 s each on 8 vCPUs (AMD EPYC, Intel Xeon).", "rough r²SCAN bands, with their saddles and descents, in our DFT code, 55 runs (181 atoms): 141 to 5,573 s each on 8 vCPUs (AMD EPYC, Intel Xeon).", "a rough r²SCAN saddle and its descents, in our DFT code (181 atoms): 440 s on 4 vCPUs (AMD EPYC).", "r²SCAN saddle search and single point, in our DFT code, 6 runs (181 atoms): 243 to 1,289 s each on 8 vCPUs (AMD EPYC, Intel Xeon).", "single points in HSE06, DD-PBE0, HISS, with the search for lower states, in our DFT code, 7 runs (181 atoms): 40 to 109 s each on one H100.", "HSE06 saddle search and single point, in our DFT code, 4 runs (181 atoms): 32 to 42 s each on one H100.", "r²SCAN relaxation and single point, in our DFT code, 5 runs (181 atoms): 185 to 686 s each on 8 vCPUs (AMD EPYC, Intel Xeon).", "HSE06 relaxation and single point, in our DFT code, 3 runs (181 atoms): 28 to 40 s each on one H100.", "the whole cell's rough r²SCAN force constants, by finite differences, in our DFT code, 7 runs (181 atoms): 214 to 334 s each on one H100.", "single points in HSE06, DD-PBE0, HISS, with the search for lower states, in our DFT code, 3 runs (181 atoms): 781 to 2,604 s each on 16 vCPUs (AMD EPYC, Intel Xeon).", "HSE06 saddle search and single point, in our DFT code (181 atoms): 834 s on 16 vCPUs (AMD EPYC).", "HSE06 relaxation and single point, in our DFT code, 2 runs (181 atoms): 1,852 to 1,909 s each on 16 vCPUs (Intel Xeon)."]}